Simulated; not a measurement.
{"formula": "Cu2Al2SeS3", "space_group": "C2", "property": "elastic stiffness", "method": {"name": "r²SCAN, from the stresses under strains of about 1% with the atoms relaxed, at 0 K", "program": "dft", "known_error": "In our tests of r²SCAN on semiconductors and insulators without moments, the bulk modulus was typically 6% from the measured one (167 crystals), and the shear modulus 4%, mostly too high (57)."}, "notes": ["The constants are the independent ones, in Voigt's notation, with x along a and y in the plane of a and b.", "The first three moduli are a polycrystal's, as Hill's means of Reuss's and Voigt's bounds, and they give the sound speeds and the Debye temperature. The hydrostatic bulk modulus is a single crystal's, in the limit of zero pressure. The minimum conductivity is Cahill's estimate of what vibrations alone would carry in the same solid fully disordered, at high temperature, and isn't the crystal's.", "An elastically stable crystal can still have unstable vibrations.", "The remaining notes are on the crystal's structure and ground state.", "r²SCAN puts Cu's and Ag's filled d levels too high, so such a compound's gap is typically 0.6 to 1.1 eV too narrow, and can close."], "structure": {"cell": {"a": 11.871, "b": 5.365, "c": 5.37, "beta": 116.58}, "sites": [["Cu", "4c", 0.1321, 0, 0.8675], ["Al", "4c", 0.1274, 0.5206, 0.3838], ["Se", "2a", 0, 0.2625, 0], ["S", "2b", 0, 0.7577, 0.5], ["S", "4c", 0.2501, 0.2653, 0.7412]], "relaxed_in": "r²SCAN", "starting_structure": "a calculated one from the Open Quantum Materials Database"}, "values": {"bulk_modulus_GPa": 83.8, "shear_modulus_GPa": 36.4, "young_modulus_GPa": 95.4, "poisson_ratio": 0.31, "elastically_stable": true, "elastic_constants_GPa": {"C11": 134, "C12": 69.4, "C13": 51.7, "C22": 113, "C23": 66.8, "C33": 132, "C44": 48.5, "C55": 32.4, "C66": 50.5, "C15": -12.3, "C25": 1.3, "C35": 14.9, "C46": -0.3}, "density_g_per_cm3": 3.87, "hydrostatic_bulk_modulus_GPa": 83.8, "bulk_modulus_bounds_GPa": [83.8, 83.9], "shear_modulus_bounds_GPa": [33.8, 39.0], "universal_anisotropy_index": 0.78, "bulk_over_shear_modulus": 2.3, "young_moduli_along_x_y_z_GPa": [83.0, 63.1, 83.4], "linear_compressibilities_along_x_y_z_per_TPa": [3.66, 4.17, 4.1], "longitudinal_sound_speed_km_per_s": 5.85, "transverse_sound_speed_km_per_s": 3.07, "mean_sound_speed_km_per_s": 3.43, "debye_temperature_K": 382, "minimum_lattice_thermal_conductivity_W_per_m_K": 0.93}, "ground_state": {"method": "r²SCAN", "program": "dft", "energy_above_hull_meV_per_atom": 5, "magnetic_order": "none"}, "run_times": {"this_property": ["r²SCAN relaxation in a fixed cell for the elastic constants, 9 runs (8 atoms, 128 k-points): from 6 s (2 steps) to 50 s (5 steps) on 16 vCPUs, summing to 3.8 min."]}}